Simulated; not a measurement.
{"formula": "Al2Te5", "space_group": "C2/m", "property": "point defect", "of": {"defect": "O on Te's site", "site": ["Te", "4i", 0.182, 0, 0.607]}, "method": {"name": "HSE06 supercell at one k-point, with the atoms held where r²SCAN+rVV10 left them after a search in PBEsol, and corrected for its size", "program": "VASP 6.6.1, with our DFT code for the band gap and the permittivities, and pydefect 0.10.1 for the correction", "known_error": "This sort of defect wasn't checked systematically, but donors' levels deeper than 0.1 eV were 0.3 eV from measured ones on average, and anion vacancies' 0.5 eV."}, "notes": ["Charges from +2 to −2 were calculated, in a supercell of 49 atoms whose images lie 9.9 Å apart. There, at one mean-value k-point, away from Γ, VASP relaxed 16 defect structures with PBEsol, and then, with r²SCAN+rVV10, the best at each charge that the defect held. A relaxation stops, often at its first step in the second functional, once it is predicted to gain under 4 meV more in the first or 8 meV in the second, and that gain is counted. One that runs out of steps may have up to 50 meV left. The size correction (after Kumagai and Oba) uses a static permittivity of 8 to 55 by axis. Of three sites it is on the one that is lowest at a charge of 0, by 1.19 and 3.36 eV in PBEsol. Its other charges were started only there, and on another site its levels may differ.", "An electron that might trap itself beside it wasn't sought. Only the nearest neighbours are listed, so longer bonds may be left out.", "The remaining notes are on the crystal's structure and ground state.", "Without spin–orbit coupling, a narrow gap in r²SCAN+rVV10 of a compound of Sb, Te, Hg or Tl can be too wide as well as too narrow."], "structure": {"cell": {"a": 13.705, "b": 4.168, "c": 9.945, "beta": 126.79}, "sites": [["Al", "4i", 0.3726, 0, 0.5972], ["Te", "2a", 0, 0, 0], ["Te", "4i", 0.182, 0, 0.607], ["Te", "4i", 0.4116, 0, 0.1242]], "relaxed_in": "r²SCAN+rVV10", "starting_structure": "a calculated one from the Materials Project"}, "values": {"host_band_gap_eV": 1.43, "stable_charges": [0], "transition_levels": []}, "ground_state": {"method": "r²SCAN+rVV10", "program": "our DFT code", "energy_above_hull_meV_per_atom": 0, "magnetic_order": "none"}, "notes_on_the_results": {"notes": ["VASP then ran HSE06 on two of the defect's structures and on the perfect cell, with the atoms held. Those are the states that were stable in r²SCAN or might become so, and the hybrid hasn't tested any other charge. The valence-band top is the perfect cell's highest level, moved by r²SCAN's step from its k-point to the true top, and the gap of 1.4 eV is HSE06's by our DFT code. These values leave out spin–orbit coupling, which narrows the ground state's gap by 0.03 eV.", "The defect is neutral at every Fermi level, with no level found in the gap. No positive state was found to be stable in the gap (though the crossing (+1/0) lies only 0.06 eV inside the valence band). No negative state was found to be stable in the gap.", "Counting from the valence-band top, the study from r²SCAN+rVV10's energies, in the same gap, has no level in the gap.", "At a charge of 0, it has 3 Al at 1.86 Å, where Te had 3 Al at 2.68 Å, and lies 1.3 Å off the site."]}, "run_times": {"this_property": ["Our DFT code, r²SCAN single point, 2 runs (7 atoms): 9 s (48 k-points) and 14 s (180 k-points) on 4 vCPUs (AMD EPYC).", "Our DFT code, r²SCAN single point with band energies, 4 runs (7 atoms): from 9 s (48 k-points, bands at 10 k-points) to 16 s (48 k-points, bands at 61 k-points) on 4 vCPUs (AMD EPYC), summing to 54 s.", "Our DFT code, HSE06 single point with band energies (7 atoms, 81 k-points, bands at 8 k-points): 2.5 min on 16 vCPUs (AMD EPYC).", "Our DFT code, r²SCAN DFPT Γ-point phonons, permittivity and Born charges with their ground state (7 atoms, 81 k-points, 192-point k-mesh for the density and further k-points of its own for the field's response): 77 s on 16 vCPUs (AMD EPYC).", "pydefect, finite-size charge corrections, 16 runs: 2 to 3 s each on 4 vCPUs, summing to 35 s.", "Its runs, timed or not, include those on the perfect crystal, and the semilocal search for the defect's structures."]}}